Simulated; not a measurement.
{"formula": "Ac5Ru2O12", "space_group": "C2/m", "property": "magnetic ground state among collinear orders", "method": {"name": "r²SCAN", "program": "dft", "known_error": "On insulators without a U in our tests, it told rightly whether a magnet has a net moment or is an antiferromagnet in 124 of 135, missed measured ordered moments by 0.4 μB on average, and gave an order to 9 of 22 that really have none."}, "notes": ["The moments are spins alone, and a site's is that within a sphere whose radius is about 0.4 of its atom's shortest bond. That holds only a third to three quarters of a 4d or 5d ion's spin.", "A label such as O1 counts that element's sites, in the structure's order.", "The values with spin–orbit coupling rest on a further run, with no atom moved and the spins started along c. All the others leave it out.", "The magnetic orders were compared without spin–orbit coupling, which is strong on Ru, and can change which is lowest."], "caution": "Some of these results are doubtful; see the notes after them.", "structure": {"cell": {"a": 13.33, "b": 6.148, "c": 8.067, "beta": 107.31}, "sites": [["Ac", "2a", 0, 0, 0], ["Ac", "4i", 0.3095, 0, 0.6641], ["Ac", "4i", 0.3124, 0, 0.1466], ["Ru", "4h", 0, 0.2345, 0.5], ["O", "4i", 0.0008, 0, 0.6735], ["O", "4i", 0.4991, 0, 0.6566], ["O", "8j", 0.1525, 0.2517, 0.5744], ["O", "8j", 0.1558, 0.2496, 0.0805]], "relaxed_in": "r²SCAN", "starting_structure": "a calculated one from the Alexandria database"}, "values": {"magnetic_order": "antiferromagnetic", "kind_of_order_is_decided_in_this_method": true, "net_moment_μB_per_formula_unit": 0.0, "site_moments_μB": {"Ru": [1.33, -1.33], "O1": [0.15, -0.15], "O3": [0.17, -0.17]}, "with_spin_orbit": {"sizes_of_spin_moments_μB": {"Ru": 1.33, "O": {"from": 0.0, "to": 0.17}}}, "without_it_on_the_same_k_points": {"sizes_of_spin_moments_μB": {"Ru": 1.33, "O": {"from": 0.0, "to": 0.17}}}, "list_of_orders": [{"order": "the ground state's order (spins opposed in none of the Ru–Ru pairs at 2.88 Å, all at 3.27 Å, half at 6.67 Å and all at 8.08 Å)", "energy_meV_per_magnetic_atom": -28}, {"order": "spins opposed in none of the Ru–Ru pairs at 2.88 Å, all at 3.27 Å, half at 6.67 Å and none at 8.08 Å", "energy_meV_per_magnetic_atom": -28}, {"order": "spins opposed in none of the Ru–Ru pairs at 2.88 Å, none at 3.27 Å, all at 6.67 Å and all at 8.08 Å", "energy_meV_per_magnetic_atom": -2.9}, {"order": "spins opposed in none of the Ru–Ru pairs at 2.88 Å, none at 3.27 Å, all at 6.67 Å and none at 8.08 Å", "energy_meV_per_magnetic_atom": -2.6}, {"order": "parallel spins", "energy_meV_per_magnetic_atom": 0}, {"order": "spins opposed in all of the Ru–Ru pairs at 2.88 Å, all at 3.27 Å, none at 6.67 Å and none at 8.08 Å", "energy_meV_per_magnetic_atom": 89}]}, "ground_state": {"method": "r²SCAN", "program": "dft", "energy_above_hull_meV_per_atom": 0}, "notes_on_the_results": {"notes": ["By their coarse meshes of k-points, the list's energies can be several meV off.", "Spins are parallel out to 2.88 Å, and opposed in all of the Ru–Ru pairs at 3.26 Å. The spins form (1 1 −1) layers 2.2 to 2.5 Å apart, two up and two down.", "This is the lowest state found from 13 collinear starts. The list's distances and energies, per Ru, are from rougher runs with fewer k-points, on the structure relaxed from parallel spins. With the two compared states relaxed and with the full k-points, this state lies 29 meV per Ru below parallel spins. The list leaves out further states, from −0.3 up. In the list, the state at +89 is a metal.", "Without a U, the gap in r²SCAN of a compound with moments on an open d shell can be several times too narrow."]}}